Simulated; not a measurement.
{"formula": "TaN", "space_group": "I4_1md", "property": "band gap", "method": {"name": "HSE06, without phonons or spin–orbit coupling, but for the values that name the coupling", "program": "dft", "known_error": "In our tests on 150 semiconductors to which it gave 1 to 4 eV, HSE06 missed the measured gap by 0.3 eV on average, and was up to about 1 eV too narrow in ionic ones."}, "notes": ["HSE06's band edges were sought on its k-mesh, at points where the ground state's bands lie at or near their edges, and where its own levels pointed to a narrower gap. So a place that symmetry doesn't fix is usually taken from those bands, and is only rough.", "The change that spin–orbit coupling makes to the gap is from HSE06 made self-consistent with it.", "In our tests on 16 gaps under 4 eV, HSE06 with the coupling was 0.2 eV narrower than measured on average, and it can be 1 eV narrower in an ionic crystal.", "Coordinates of k are in the reciprocal axes of the conventional cell."], "structure": {"cell": {"a": 2.901, "c": 10.239}, "sites": [["Ta", "4a", 0, 0, 0], ["N", "4a", 0, 0, 0.4185]], "relaxed_in": "r²SCAN", "starting_structure": "a calculated one from the Alexandria database"}, "values": {"band_gap_eV": 1.01, "gap_type": "indirect", "valence_top_at": "near k = (0.32, 0, 1)", "conduction_bottom_at": "near k = (0.24, 0.22, 0)", "least_direct_gap_eV": 1.42, "least_direct_gap_at": "near k = (0.32, 0, 1)", "band_gap_with_spin_orbit_eV": 0.75, "least_direct_gap_with_spin_orbit_eV": 0.96}, "measured": ["Measured on TaN (ε, hexagonal, P-62m): band gap 0 eV (a metal, no gap).", "Measured on TaN (ε, hexagonal B35): band gap 0 eV (a metal, no gap)."], "ground_state": {"method": "r²SCAN", "program": "dft", "energy_above_hull_meV_per_atom": 60, "band_gap_eV": 0.75, "band_gap_with_spin_orbit_eV": 0.52, "magnetic_order": "none"}, "notes_on_the_results": {"notes": ["The remaining notes are on the crystal's structure and ground state.", "The crystal lies 60 meV per atom above another structure of this formula, a measured one (COD 2106407) in space group P-62m."]}, "run_times": {"this_property": ["HSE06 single point with band energies, 2 runs (4 atoms): 9 s (72 k-points, bands at 4 k-points) and 16 s (486 k-points, bands at 5 k-points) on 16 vCPUs (AMD EPYC).", "HSE06 single point (4 atoms, 486 k-points): 25 s on 16 vCPUs (AMD EPYC).", "HSE06+SOC single point with band energies (4 atoms, 72 k-points, bands at 4 k-points): 52 s on 16 vCPUs (Intel Xeon).", "Together these used 27 vCPU-minutes."]}}